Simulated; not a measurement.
{"formula": "CaAgSn2", "space_group": "P4/mmm", "property": "plasma frequency and Fermi velocity", "method": {"name": "r²SCAN", "program": "The DFT code and BoltzTraP2 26.3.1", "known_error": "In our tests on 28 metals, its plasma frequencies missed the measured ones by 13% in the median and were mostly too high, most of all in the magnets Fe and FeSn, at 1.7 and 2.6 times the measured."}, "notes": ["BoltzTraP2 interpolated the bands from 1264 irreducible k-points. The sums over the Fermi surface are at 300 K, without spin–orbit coupling. The plasma frequency is Drude's, unscreened. All electrons are taken to have one mean free path λ, which isn't calculated. Correlations that make electrons heavier are left out.", "The remaining notes are on the crystal's structure and ground state.", "r²SCAN puts grey tin, the reference for Sn, about 0.1 eV per atom too far below white tin, the metal (against the real difference in Mehl et al., arXiv:2010.07168). So a metal's formation energy can be about 0.1 eV too high for each Sn atom, as our fit to measured intermetallics also finds, with a wide scatter. That changes its energy above the hull only where elemental Sn is a competing phase."], "caution": "The crystal's structure or ground state is in some doubt; see the notes after the results.", "values": {"plasma_frequency_eV": 7.0, "rms_fermi_velocity_1e5_m_per_s": 11.1, "resistivity_times_mean_free_path_1e-16_ohm_m2": 11.6, "lowest_plasma_frequency_eV": 5.93, "highest_plasma_frequency_eV": 7.48, "resistivity_times_mean_free_path_along_best_axis_1e-16_ohm_m2": 10.7, "resistivity_times_mean_free_path_along_worst_axis_1e-16_ohm_m2": 13.6}, "structure": {"cell": {"a": 4.612, "c": 4.528}, "sites": [["Ca", "1a", 0, 0, 0], ["Ag", "1c", 0.5, 0.5, 0], ["Sn", "2e", 0, 0.5, 0.5]], "relaxed_in": "r²SCAN", "starting_structure": "a calculated one from the Alexandria database"}, "ground_state": {"method": "r²SCAN", "program": "dft", "energy_above_hull_meV_per_atom": 114, "magnetic_order": "none"}, "notes_on_the_results": {"notes": ["The plasma frequency is 7.48 eV in the ab plane and 5.93 along c, with a root mean square of 7.00. On their own k-mesh, these sums have 0.37 states per eV and atom at the Fermi level.", "The resistivity times λ is 10.7 × 10⁻¹⁶ Ω m² in the ab plane and 13.6 along c, with a harmonic mean of 11.6.", "The remaining notes are on the crystal's structure and ground state.", "Another structure of this formula, one from Alexandria in space group I4/mmm, lies 37 meV per atom below the crystal."]}, "run_times": {"this_property": ["r²SCAN single point with band energies, 6 runs (4 atoms, 432 k-points): from 15 s (bands at 80 k-points) to 25 s (bands at 320 k-points) on 4 vCPUs (Intel Xeon), summing to 2.0 min.", "r²SCAN single point with band energies (4 atoms, 432 k-points, bands at 1,264 k-points): 9 s on 16 vCPUs (Intel Xeon).", "BoltzTraP2, band interpolation and Boltzmann transport, 4 runs (4 atoms, 3 bands): from 7 s (80 irreducible k-points) to 15 s (1,264 irreducible k-points) on 4 vCPUs (AMD EPYC), summing to 38 s.", "Together these used 13 vCPU-minutes."]}}